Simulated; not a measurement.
{"formula": "ZrPdGe", "space_group": "Pnma", "property": "shifts of the vibrations at Γ with pressure", "method": {"name": "harmonic modes at Γ, from force constants by perturbation theory in r²SCAN, in cells with 2% less and more volume, with the shape and atoms relaxed", "program": "The DFT code, with our own scripts for the modes and their slopes", "known_error": "In our only test on a metal, Sb, the slope was nearly twice the measured one, while in 14 insulators without moments, half of 62 measured slopes, all under 10 cm⁻¹ per GPa, were met within 0.4."}, "notes": ["A Grüneisen parameter is −d ln ν/d ln V, and a slope is that times the frequency over the bulk modulus, both at zero pressure and 0 K.", "In our tests, two codes' Grüneisen parameters differed by up to 0.15 for lines above 170 cm⁻¹, and mostly by up to 0.4 for those from 90 to 150, and none under 90 was compared. For a line near 90 cm⁻¹ that pressure softens fast, they were −5.9 and −4.4.", "In our tests on 20 non-magnetic metals in r²SCAN, 1.5 times the k-points along each axis changed the highest line's Grüneisen parameter by 3% or less in 18, and by 10 and 14% in the other two.", "The k-points can move a metal's low modes far: in our tests a denser mesh raised one by half in one metal, and made a large imaginary one real in another."], "caution": "Some of these results are doubtful; see the notes after them.", "structure": {"cell": {"a": 6.707, "b": 3.963, "c": 7.736}, "sites": [["Zr", "4c", 0.0299, 0.25, 0.1849], ["Pd", "4c", 0.1412, 0.25, 0.5614], ["Ge", "4c", 0.2521, 0.25, 0.8773]], "relaxed_in": "r²SCAN", "starting_structure": "a calculated one from the Materials Project"}, "values": {"highest_mode_slope_cm-1_per_GPa": 3.1, "highest_mode_gruneisen_parameter": 2.0, "least_gruneisen_parameter_of_modes_from_50_cm-1": 1.6, "modes": [{"frequency_cm-1": 87, "symmetry": "Au", "allowed_in": "neither Raman nor infrared", "gruneisen_parameter": 2.7, "slope_cm-1_per_GPa": 1.5, "kinetic_energy_and_motion": "Pd 82%, Ge 16%"}, {"frequency_cm-1": 102, "symmetry": "B1u", "allowed_in": "infrared", "gruneisen_parameter": 1.9, "slope_cm-1_per_GPa": 1.2, "kinetic_energy_and_motion": "Pd 81%"}, {"frequency_cm-1": 102, "symmetry": "B1g", "allowed_in": "Raman", "gruneisen_parameter": 2.1, "slope_cm-1_per_GPa": 1.3, "kinetic_energy_and_motion": "Ge 38%, Pd 34%, Zr 28%"}, {"frequency_cm-1": 106, "symmetry": "Ag", "allowed_in": "Raman", "gruneisen_parameter": 1.6, "slope_cm-1_per_GPa": 1.1, "kinetic_energy_and_motion": "Ge 42%, Pd 31%, Zr 27%"}, {"frequency_cm-1": 107, "symmetry": "B3u", "allowed_in": "infrared", "gruneisen_parameter": 2.1, "slope_cm-1_per_GPa": 1.4, "kinetic_energy_and_motion": "Pd 58%, Zr 23%, Ge 19%"}, {"frequency_cm-1": 114, "symmetry": "Ag", "allowed_in": "Raman", "gruneisen_parameter": 1.6, "slope_cm-1_per_GPa": 1.1, "kinetic_energy_and_motion": "Ge 36%, Pd 34%, Zr 30%"}, {"frequency_cm-1": 126, "symmetry": "B3g", "allowed_in": "Raman", "gruneisen_parameter": 2.2, "slope_cm-1_per_GPa": 1.8, "kinetic_energy_and_motion": "Pd 77%, Ge 23%"}, {"frequency_cm-1": 131, "symmetry": "B2g", "allowed_in": "Raman", "gruneisen_parameter": 2.1, "slope_cm-1_per_GPa": 1.7, "kinetic_energy_and_motion": "Pd 71%, Ge 19%"}, {"frequency_cm-1": 141, "symmetry": "B1g", "allowed_in": "Raman", "gruneisen_parameter": 2.1, "slope_cm-1_per_GPa": 1.9, "kinetic_energy_and_motion": "Pd 51%, Zr 48%"}, {"frequency_cm-1": 143, "symmetry": "Ag", "allowed_in": "Raman", "gruneisen_parameter": 2.1, "slope_cm-1_per_GPa": 1.8, "kinetic_energy_and_motion": "Pd 75%, Zr 20%; stretches Pd–Ge"}, {"frequency_cm-1": 145, "symmetry": "B2g", "allowed_in": "Raman", "gruneisen_parameter": 2.4, "slope_cm-1_per_GPa": 2.1, "kinetic_energy_and_motion": "Pd 90%"}, {"frequency_cm-1": 146, "symmetry": "B2u", "allowed_in": "infrared", "gruneisen_parameter": 2.7, "slope_cm-1_per_GPa": 2.5, "kinetic_energy_and_motion": "Pd 54%, Zr 44%"}, {"frequency_cm-1": 147, "symmetry": "Au", "allowed_in": "neither Raman nor infrared", "gruneisen_parameter": 2.2, "slope_cm-1_per_GPa": 2.0, "kinetic_energy_and_motion": "Zr 95%"}, {"frequency_cm-1": 148, "symmetry": "B3u", "allowed_in": "infrared", "gruneisen_parameter": 2.2, "slope_cm-1_per_GPa": 2.0, "kinetic_energy_and_motion": "Zr 49%, Pd 42%"}, {"frequency_cm-1": 151, "symmetry": "B1u", "allowed_in": "infrared", "gruneisen_parameter": 2.1, "slope_cm-1_per_GPa": 2.0, "kinetic_energy_and_motion": "Pd 38%, Zr 36%, Ge 26%"}, {"frequency_cm-1": 155, "symmetry": "B2g", "allowed_in": "Raman", "gruneisen_parameter": 1.8, "slope_cm-1_per_GPa": 1.7, "kinetic_energy_and_motion": "Zr 56%, Ge 26%, Pd 18%"}, {"frequency_cm-1": 162, "symmetry": "B3g", "allowed_in": "Raman", "gruneisen_parameter": 2.2, "slope_cm-1_per_GPa": 2.2, "kinetic_energy_and_motion": "Zr 97%"}, {"frequency_cm-1": 165, "symmetry": "Ag", "allowed_in": "Raman", "gruneisen_parameter": 2.3, "slope_cm-1_per_GPa": 2.4, "kinetic_energy_and_motion": "Zr 62%, Pd 37%"}, {"frequency_cm-1": 168, "symmetry": "B3u", "allowed_in": "infrared", "gruneisen_parameter": 2.2, "slope_cm-1_per_GPa": 2.4, "kinetic_energy_and_motion": "Zr 51%, Pd 46%"}, {"frequency_cm-1": 191, "symmetry": "B2g", "allowed_in": "Raman", "gruneisen_parameter": 1.8, "slope_cm-1_per_GPa": 2.1, "kinetic_energy_and_motion": "Zr 85%"}, {"frequency_cm-1": 196, "symmetry": "B1u", "allowed_in": "infrared", "gruneisen_parameter": 2.01, "slope_cm-1_per_GPa": 2.5, "kinetic_energy_and_motion": "Zr 72%, Pd 22%"}, {"frequency_cm-1": 204, "symmetry": "B2g", "allowed_in": "Raman", "gruneisen_parameter": 1.78, "slope_cm-1_per_GPa": 2.3, "kinetic_energy_and_motion": "Ge 79%; stretches Pd–Ge"}, {"frequency_cm-1": 215, "symmetry": "B3u", "allowed_in": "infrared", "gruneisen_parameter": 1.93, "slope_cm-1_per_GPa": 2.6, "kinetic_energy_and_motion": "Ge 82%; stretches Pd–Ge"}, {"frequency_cm-1": 223, "symmetry": "Au", "allowed_in": "neither Raman nor infrared", "gruneisen_parameter": 1.87, "slope_cm-1_per_GPa": 2.6, "kinetic_energy_and_motion": "Ge 80%, Pd 18%; stretches Pd–Ge"}, {"frequency_cm-1": 225, "symmetry": "B1u", "allowed_in": "infrared", "gruneisen_parameter": 1.74, "slope_cm-1_per_GPa": 2.4, "kinetic_energy_and_motion": "Ge 68%, Zr 30%"}, {"frequency_cm-1": 226, "symmetry": "B3u", "allowed_in": "infrared", "gruneisen_parameter": 1.83, "slope_cm-1_per_GPa": 2.6, "kinetic_energy_and_motion": "Ge 61%, Zr 35%"}, {"frequency_cm-1": 229, "symmetry": "B3g", "allowed_in": "Raman", "gruneisen_parameter": 1.9, "slope_cm-1_per_GPa": 2.7, "kinetic_energy_and_motion": "Ge 75%, Pd 22%; stretches Pd–Ge"}, {"frequency_cm-1": 236, "symmetry": "Ag", "allowed_in": "Raman", "gruneisen_parameter": 1.95, "slope_cm-1_per_GPa": 2.9, "kinetic_energy_and_motion": "Ge 61%, Zr 29%; stretches Pd–Ge"}, {"frequency_cm-1": 236, "symmetry": "B1u", "allowed_in": "infrared", "gruneisen_parameter": 1.93, "slope_cm-1_per_GPa": 2.9, "kinetic_energy_and_motion": "Ge 61%, Zr 21%, Pd 17%; stretches Pd–Ge"}, {"frequency_cm-1": 236, "symmetry": "B2u", "allowed_in": "infrared", "gruneisen_parameter": 1.87, "slope_cm-1_per_GPa": 2.8, "kinetic_energy_and_motion": "Ge 71%, Zr 22%; stretches Pd–Ge"}, {"frequency_cm-1": 239, "symmetry": "Ag", "allowed_in": "Raman", "gruneisen_parameter": 1.98, "slope_cm-1_per_GPa": 3.0, "kinetic_energy_and_motion": "Ge 57%, Zr 31%; stretches Pd–Ge"}, {"frequency_cm-1": 243, "symmetry": "B2g", "allowed_in": "Raman", "gruneisen_parameter": 1.99, "slope_cm-1_per_GPa": 3.0, "kinetic_energy_and_motion": "Ge 58%, Zr 35%; stretches Pd–Ge"}, {"frequency_cm-1": 252, "symmetry": "B1g", "allowed_in": "Raman", "gruneisen_parameter": 2.0, "slope_cm-1_per_GPa": 3.1, "kinetic_energy_and_motion": "Ge 62%, Zr 24%; stretches Pd–Ge"}], "bulk_modulus_GPa": 160, "percent_change_of_axes_for_1_percent_of_volume": {"a": 0.39, "b": 0.32, "c": 0.29}}, "ground_state": {"method": "r²SCAN", "program": "dft", "energy_above_hull_meV_per_atom": 0, "magnetic_order": "none"}, "notes_on_the_results": {"notes": ["If it's really a metal, free electrons largely hide the infrared lines.", "A separate calculation of its harmonic spectrum, by frozen waves, found no imaginary mode at its own wavevectors."]}, "run_times": {"this_property": ["r²SCAN relaxation in a fixed cell, 6 runs (12 atoms, 450 k-points): from 10 s (2 steps) to 44 s (4 steps) on 16 vCPUs, summing to 2.9 min.", "r²SCAN DFPT Γ-point phonons with their ground state, 3 runs (12 atoms, 450 k-points): 17 to 49 min each on 16 vCPUs, summing to 83 min.", "Together these used 23 vCPU-hours."]}}